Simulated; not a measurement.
{"formula": "Ag7PS6", "space_group": "P2_13", "property": "point defect", "of": {"defect": "F on S's site", "site": ["S", "12b", 0.1065, 0.6219, 0.1153]}, "method": {"name": "HSE06 supercell at one k-point, with the atoms held where r²SCAN left them after a search in PBEsol, and corrected for its size", "program": "VASP 6.6.1, with our DFT code for the band gap and the permittivities, and pydefect 0.10.1 for the correction"}, "notes": ["Only the nearest neighbours are listed, so longer bonds may be left out.", "The remaining notes are on the crystal's structure and ground state.", "r²SCAN puts Cu's and Ag's filled d levels too high, so such a compound's gap is typically 0.6 to 1.1 eV too narrow, and can close."], "structure": {"cell": {"a": 10.433}, "sites": [["Ag", "4a", 0.0983, 0.0983, 0.0983], ["Ag", "12b", 0.016, 0.3499, 0.3226], ["Ag", "12b", 0.0265, 0.762, 0.7608], ["P", "4a", 0.4982, 0.4982, 0.4982], ["S", "4a", 0.2317, 0.2317, 0.2317], ["S", "4a", 0.6132, 0.6132, 0.6132], ["S", "4a", 0.9655, 0.9655, 0.9655], ["S", "12b", 0.1065, 0.6219, 0.1153]], "relaxed_in": "r²SCAN", "starting_structure": "a calculated one from the Materials Project"}, "values": {"host_band_gap_eV": 1.97, "stable_charges": [1, -1], "transition_levels": [{"charges": "+1/-1", "above_valence_band_eV": 1.52, "below_conduction_band_eV": 0.45}]}, "ground_state": {"method": "r²SCAN", "program": "our DFT code", "energy_above_hull_meV_per_atom": 0, "magnetic_order": "none"}, "notes_on_the_results": {"notes": ["Charges from +1 to −1 were calculated, in a supercell of 56 atoms whose images lie 10.4 Å apart. There, at one mean-value k-point, away from Γ, VASP relaxed 13 defect structures with PBEsol, and then, with r²SCAN, the best at each charge that the defect held. A relaxation stops, often at its first step in the second functional, once it is predicted to gain under 4 meV more in the first or 8 meV in the second, and that gain is counted. One that runs out of steps may have up to 50 meV left. The size correction (after Kumagai and Oba) uses a static permittivity of 15.8. Of three sites it is on the one that is lowest at a charge of +1, by 0.45 and 1.05 eV in PBEsol. Its other charges were started only there, and on another site its levels may differ. Of the four sites that S has, only three were calculated.", "VASP then ran HSE06 on two of the defect's structures and on the perfect cell, with the atoms held. Those are the states that were stable in r²SCAN or might become so, and the hybrid hasn't tested any other charge. The valence-band top is the perfect cell's highest level, moved by r²SCAN's step from its k-point to the true top, and the gap of 2.0 eV is HSE06's by our DFT code.", "As the Fermi level rises through the gap, the defect's charge goes from +1 to −1. (+1/−1) lies 1.52 eV above the valence-band top and 0.45 eV below the conduction-band bottom. It takes more than one electron at once (negative U), and there the charge 0 lies 0.43 eV higher by a hydrogen-like estimate.", "Counting from the valence-band top, the study from r²SCAN's energies, in the same gap, has (+1/−1) at 1.40 eV.", "At a charge of +1, it has 1 P at 1.59 Å, where S had 1 P at 2.06 Å and 3 Ag at 2.51 to 2.78 Å (of which 3 Ag are now 3.04 to 3.39 Å away), and lies 0.7 Å off the site. At a charge of −1, it has 3 Ag at 2.29 to 2.43 Å, where S had 1 P at 2.06 Å and 3 Ag at 2.51 to 2.78 Å (of which 1 P is now 3.18 Å away), and lies 1.2 Å off the site."], "on_the_method": {"known_error": "Twenty donors' levels were 0.13 eV from measured ones on average, but the eight deeper than 0.1 eV were 0.3 off and the worst 1.2."}}, "run_times": {"this_property": ["Our DFT code, r²SCAN single point (56 atoms, 3×3×3 k-mesh): 22 s on 16 vCPUs (AMD EPYC).", "Our DFT code, HSE06 single point with band energies (56 atoms, 4 k-points, bands at 2 k-points): 5.5 min on 32 vCPUs (AMD EPYC).", "Our DFT code, r²SCAN single point with band energies (56 atoms, 3×3×3 k-mesh, bands at 4 k-points): 27 s on 16 vCPUs (AMD EPYC).", "Our DFT code, r²SCAN DFPT Γ-point phonons, permittivity and Born charges with their ground state (56 atoms, 3×3×3 k-mesh, further k-points of its own for the field's response): 13 min on 16 vCPUs (AMD EPYC).", "Our DFT code, r²SCAN DFPT Γ-point phonons with their ground state (56 atoms, 5×5×5 k-mesh): 32 min on 16 vCPUs (AMD EPYC).", "pydefect, finite-size charge corrections, 17 runs: 2 to 3 s each on 4 vCPUs, summing to 39 s.", "Its runs, timed or not, include those on the perfect crystal, and the semilocal search for the defect's structures."]}}